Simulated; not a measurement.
{"formula": "Ru2HfSi", "space_group": "Fm-3m", "property": "point defect", "of": {"defect": "Hf vacancy"}, "method": {"name": "r²SCAN supercell at one k-point, searched from several starting structures in PBEsol, corrected for its size, and set against HSE06's band edges", "program": "VASP 6.6.1, with our DFT code for the band edges and the permittivity, and pydefect 0.10.1 for the correction"}, "notes": ["The remaining notes are on the crystal's structure and ground state.", "In an intermetallic compound, boride, carbide or silicide of a transition metal, the gap in r²SCAN can be too wide as well as too narrow."], "caution": "Some of these results are doubtful; see the notes after them.", "structure": {"cell": {"a": 6.146}, "sites": [["Ru", "8c", 0.25, 0.25, 0.25], ["Hf", "4a", 0, 0, 0], ["Si", "4b", 0.5, 0.5, 0.5]], "relaxed_in": "r²SCAN", "starting_structure": "a calculated one from the Open Quantum Materials Database"}, "values": {"host_band_gap_eV": 0.84, "stable_charges": [-3, -4], "further_charges_may_be_stable": true, "transition_levels": [{"charges": "-3/-4", "above_valence_band_eV": null, "below_conduction_band_eV": null}], "formation_energy_with_fermi_level_at_valence_band_top_eV": {"-3": null, "-4": 1.9}, "formation_energy_with_fermi_level_in_mid_gap_eV": 0.23, "growth_for_these_energies": {"favours_the_defect": "most", "chemical_potentials_from_elements_at_0_K_eV": {"Hf": -2.06}, "in_equilibrium_with": ["elemental Ru", "solid RuSi from the Materials Project"]}, "opposite_growth": {"chemical_potentials_from_elements_at_0_K_eV": {"Hf": -1.33}, "in_equilibrium_with": ["solid HfRu from the Materials Project", "solid HfRuSi from the Materials Project"], "adds_to_formation_energy_eV": 0.73}}, "ground_state": {"method": "r²SCAN", "program": "our DFT code", "energy_above_hull_meV_per_atom": 0, "magnetic_order": "none"}, "notes_on_the_results": {"notes": ["Charges from +4 to −4 were calculated, in a supercell of 52 atoms whose images lie 9.7 Å apart. There, at one mean-value k-point, away from Γ, VASP relaxed 25 defect structures with PBEsol, and then, with r²SCAN, the best at each charge that the defect held. A relaxation stops, often at its first step in the second functional, once it is predicted to gain under 4 meV more in the first or 8 meV in the second, and that gain is counted. One that runs out of steps may have up to 50 meV left. The size correction (after Kumagai and Oba) uses a static permittivity of 54. Across a direct gap of only 0.43 eV that permittivity may be too large, and so the correction too small.", "Aligned by the mean electrostatic potential, HSE06's valence-band top lies 0.17 eV below r²SCAN's, and its conduction-band bottom 0.32 eV above r²SCAN's, whose gap is 0.35 eV with the supercell's settings. These values leave out spin–orbit coupling, which narrows the ground state's gap by 0.04 eV. Unless it is said below, a deep level stays put while those edges move, so its depth changes by that edge's shift.", "The level (−3/−4) isn't settled: at a charge of −3, its hole might trap itself in so polar a crystal, and no distortion that would trap it was calculated. It isn't known whether the defect can turn positive.", "At a charge of −4, its 8 nearest Ru (at first 2.66 Å away) move about 0.05 Å inwards, and its 6 nearest Si (at first 3.07 Å away) move about 0.1 Å inwards.", "These further numbers aren't settled. States at a charge of −1 and −3 aren't counted, since a carrier might trap itself more deeply. If they are counted, then by r²SCAN's own states, at +4, +3, +2, +1, 0, −1, −2, −3 and −4, (0/−1) lies 0.55 eV inside the valence band, (−1/−2) lies 0.51 eV inside the valence band, (−2/−3) lies 0.43 eV inside the valence band and (−3/−4) lies 0.37 eV inside the valence band. A carrier in a wide orbital is counted from its band edge there, and moves with it from r²SCAN to HSE06. The energy of so spread a hole depends on the cell. At its one k-point, the perfect crystal's highest filled level lies 0.84 eV below the valence-band top.", "Whether a charge more positive than −3 is stable isn't known, since that turns on an energy that this method can't give.", "These numbers aren't settled, and are only for information. With the Fermi level at the valence-band top, the formation energy came out at 6.63 eV at a charge of +4, 5.81 eV at +3, 5.08 eV at +2, 4.38 eV at +1, 1.87 eV or less at 0, 1.87 eV or less at −1, 1.88 eV or less at −2 and 1.89 eV or less at −3. A bound isn't a run's energy, but that of the next charge with a weakly bound carrier added.", "With the Fermi level less than 0.36 eV below the conduction-band bottom its energy is below zero, so it would form until it had pushed the Fermi level back."], "on_the_method": {"known_error": "This sort of defect wasn't checked systematically, but donors' levels deeper than 0.1 eV were 0.4 eV from measured ones on average, and anion vacancies' 0.6 eV; formation energies were 0.5 eV off for Schottky and Frenkel pairs, nearly all in halides, and a like calculation of neutral oxygen vacancies was 0.8 eV off."}}, "run_times": {"this_property": ["Our DFT code, r²SCAN single point (4 atoms, 6×6×6 k-mesh): 5 s on 4 vCPUs (Intel Xeon).", "Our DFT code, HSE06 single point (4 atoms, 6×6×6 k-mesh): 8 s on 16 vCPUs (Intel Xeon).", "Our DFT code, r²SCAN single point with band energies (4 atoms, 7×7×7 k-mesh, bands at 4 k-points): 5 s on 4 vCPUs (Intel Xeon).", "Our DFT code, r²SCAN DFPT Γ-point phonons, permittivity and Born charges with their ground state (4 atoms, 9×9×9 k-mesh, 14×14×14 k-mesh for the density and further k-points of its own for the field's response): 35 s on 4 vCPUs (AMD EPYC).", "pydefect, finite-size charge corrections, 34 runs: 2 to 4 s each on 4 vCPUs, summing to 72 s.", "Its runs, timed or not, include those on the perfect crystal, and any on an element, but not those behind its hull of competing phases."]}}